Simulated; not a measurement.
{"formula": "GeSbSe", "space_group": "C2/m", "property": "relaxed structure and formation energy", "method": {"name": "r²SCAN+rVV10", "program": "dft", "known_error": "On layered crystals in our tests, it missed measured formation enthalpies by 0.08 eV per atom and volumes by 1.9% on average. Its competing phases and elements may have used one too. Put on one zero, their energies agreed within 0.13 meV per atom in nine of ten, but about one magnetic run in fifty ended in another state."}, "notes": ["A learned potential took the relaxation's first steps, and DFT finished it. No distortion of lower symmetry was looked for, except any that an order of spins or orbitals brings, so the crystal may be unstable against one.", "The values with spin–orbit coupling rest on a further run, with no atom moved. All the others leave it out.", "The hull is built from a list of measured and predicted phases of these elements, in the same method. Most of those were relaxed by a learned potential and then loosely by DFT, which in a few left the potential's cell as it was.", "The formation energy is relative to diamond Ge, rhombohedral Sb and trigonal Se."], "caution": "Some of these results are doubtful; see the notes after them.", "values": {"formation_energy_eV_per_atom": -0.095, "energy_above_hull_meV_per_atom": 66, "cohesive_energy_eV_per_atom": 3.28, "band_gap_eV": 0.21, "gap_is_direct": false, "least_direct_gap_eV": 0.8, "density_g_per_cm3": 5.34, "volume_Å3_per_atom": 28.32, "magnetic_order": "none", "formation_energy_with_spin_orbit_eV_per_atom": -0.094, "band_gap_with_spin_orbit_eV": 0.21, "least_direct_gap_with_spin_orbit_eV": 0.78, "dimensions_of_bonding": 2, "is_polar": false, "nearest_neighbours_Å": {"Ge–Se": 2.39, "Ge–Sb": 2.68}, "neighbours": {"Ge": "2 Se at 2.39 and 2.40 Å (97° apart) and 2 Sb at 2.68 Å [GeSe₂Sb₂ tetrahedron, angles 97 to 115°]", "Sb": "2 Ge at 2.68 Å and 1 Sb at 2.86 Å", "Se": "2 Ge at 2.39 and 2.40 Å (83° apart)"}, "shortest_distances_of_other_pairs_Å": {"Ge–Ge": 3.17}, "lowest_mixture_of_other_formulas": [{"formula": "GeSe", "space_group": "R-3m", "share_of_atoms": 0.667, "formation_energy_eV_per_atom": -0.242, "structure_is_from": "Alexandria"}, {"formula": "Sb", "share_of_atoms": 0.333}], "energy_above_that_mixture_meV_per_atom": 66}, "structure": {"cell": {"a": 11.634, "b": 4.14, "c": 7.057, "beta": 91}, "sites": [["Ge", "4i", 0.0553, 0, 0.2965], ["Sb", "4i", 0.3859, 0, 0.9215], ["Se", "4i", 0.1418, 0, 0.6065]], "relaxed_in": "r²SCAN+rVV10", "before_relaxation": {"source": "a calculated one from the Alexandria database", "space_group": "C2/m", "cell": {"a": 11.828, "b": 4.228, "c": 7.174, "beta": 91.66}, "sites": [["Ge", "4i", 0.0531, 0, 0.2972], ["Sb", "4i", 0.3869, 0, 0.9176], ["Se", "4i", 0.1423, 0, 0.6062]]}}, "notes_on_the_results": {"notes": ["With a gap as narrow as this crystal's, r²SCAN+rVV10 can put the wrong valley lowest, as it does in Ge.", "The strongest bonds, judged by their lengths, form layers, and the shortest contact between those is Sb–Se at 3.58 Å.", "Another structure of this formula, one built by analogy with a form of GeAsSe, in space group Pnna, lies 52 meV per atom below the crystal. That structure has a formation energy of −0.147 eV per atom and 29.6 Å³ per atom, and is listed with 24 atoms in its primitive cell. On its own mesh of k-points, that structure's gap is 1.4 eV in r²SCAN+rVV10.", "The GeSe in the mixture lies 29 meV per atom below a measured form, which is in space group Pnma (COD 1528768).", "No moments survive from a start with parallel spins.", "The band gap is indirect, from the zone-boundary point k = (1, 0, −0.5) to the zone-boundary point k = (0.5, 0.5, −0.5). The least direct gap lies at a point near k = (0.59, 0, 0.25). Here k is in the reciprocal axes of the conventional cell.", "In r²SCAN+rVV10, a gap as narrow as this crystal's is often half the real one, or less."]}, "run_times": {"relaxation_and_ground_state": ["The learned potential PET-MAD, first guess at the structure, which DFT may not use (6 atoms): 13 s on 4 vCPUs (Intel Xeon).", "r²SCAN+rVV10 single point, 4 runs (6 atoms): from 6 s (72 k-points, light settings) to 9 s (72 k-points, spin-polarised, light settings) on 4 vCPUs, summing to 28 s.", "r²SCAN+rVV10 relaxation, 2 runs (6 atoms): 17 s (108 k-points, 9 steps) and 25 s (240 k-points, 7 steps) on 4 vCPUs.", "r²SCAN+rVV10 single point with band energies, 3 runs (6 atoms, 144 k-points): from 7 s (bands at 11 k-points) to 14 s (bands at 237 k-points) on 4 vCPUs, summing to 30 s.", "r²SCAN+rVV10+SOC single point with band energies (6 atoms, 72 k-points, bands at 13 k-points): 18 s on 4 vCPUs (Intel Xeon Platinum 8375C).", "Together these used 8.7 vCPU-minutes."]}}